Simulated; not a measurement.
{"film": "amorphous In–Ga–Zn oxide (In:Ga:Zn = 2:2:1)", "defect": "one N in place of an O", "series": "N atoms in place of O in amorphous In–Ga–Zn oxide (In:Ga:Zn = 2:2:1), from site to site", "method": "Plane-wave PAW DFT in our DFT code, at the one k-point (¼, ¼, ¼) and at the film's own fixed lattice. r²SCAN found the structures, with the middle of a smooth cutoff at 330 eV in the searches and then at 540 eV. HSE06, DD-PBE0 and HISS are single points at those structures, at 510 eV. DD-PBE0 has 1/ε∞ = 0.278 of exact exchange, by the film's calculated ε∞, and HISS is a double range-separated hybrid. An even number of electrons was relaxed without spin, and then tested for a lower magnetic state in r²SCAN, but not in the hybrids. \"HSE06, relaxed\" is no single point, but has each structure converged again in HSE06. At each charge DFT relaxed starting structures about the site. Where a first round of those gave a form of the wanted sort, with an even number of electrons, a learned potential proposed more. The lowest form of that sort was taken, which needn't be the lowest in the cell. Where hops were searched, it then settled, step by step, into any lower minimum that it reaches with its charge kept, either over less than 0.2 eV or, if that minimum is no hop away, by a way no higher than its lowest hop. The film wasn't annealed about it. At −1 it's the ion N³⁻ at the chosen O's site, or within 2.5 Å of it. At 0 that N has one hole, and at +1 it's bonded to a neighbouring O, wherever the two then lie. A lone N with two holes, or one that is bonded to several O, wasn't searched. A single hole counts as trapped if two atoms have at least 0.45 of its spin in r²SCAN, by Hirshfeld's moments. r²SCAN tends to spread a hole, and to distort the film too little about it. It may find none where a hybrid would, and the hybrids' single points may bind one too weakly. That, or a missed form, would make the correlation energy U too low. A formation energy has the Fermi level at the same method's conduction edge, counts N from ½N₂ and O from ½O₂ at rest, and has Kumagai and Oba's correction for a charge's images. A level (q/q′) is the Fermi level at which those charges' lowest forms tie. Unless they say otherwise, levels are counted from the same method's conduction edge in the perfect cell, with its atoms at rest, so a positive one is in the band. The valence edge is that cell's highest filled level, and a level under it means that the holes would rather be in the band. Two charges' forms may lie at different places, and what is calculated from both then includes the energy of that move. The edges are from a 2×2×2 mesh through Γ. Electrons that spread over more than a quarter of the atoms are the band's, and give no value. Atoms' charges and spins, lengths and harmonic wavenumbers are r²SCAN's, the last with all but the defect's own atoms held. A free energy adds the ideal gases, those atoms' modes and an O₂'s spin states, less the chosen O's three modes for each O of the film that those atoms include or replace, and no other change in the film's vibrations or edges. To see whether the glass itself had relaxed, each of r²SCAN's forms was undone and relaxed, which can miss a gain. A form one hop away wasn't, and may include one. It's the end of a hop that was recorded, and others may end lower. In, Ga and Zn count as bonded to O, F or N within 2.65, 2.35 and 2.5 Å, and to Cl within 0.35 more. Two anions are bonded within 2.1 Å, or 2.3 with Cl. A metal's count of O leaves out an added O₂. Its bond to O is broken or made if it passes that length by 0.15 Å on both sides. Coordinates are in Å from the middle of the defect's anions, or from the O that has most of a lone hole, as are a form's distances to the chosen site and to other forms. The film's change leaves out any atom that is added or taken out, with its bonds.", "film's_making": "The film is modelled by 8 cubic, periodic and stoichiometric cells of 168 atoms, with no surface and no hydrogen of their own. A learned potential cooled each from a melt, at 10 K/ps from 1,900 to 700 K, at no pressure. r²SCAN relaxed the cells to zero pressure, though a cube keeps a shear stress of about 1 GPa, and aged them: it put a vacancy (neutral, and +2) or a proton at each O, or a hydride beside each metal atom, relaxed, undid that and relaxed again, and kept any form that was over 0.04 eV lower with no O–O or metal–metal bond. A wider search can still find lower ones. A sputtered or ALD film isn't made so, and its structure may differ.", "known_errors": "At 30 sites of ten such defects in three compositions, r²SCAN's search was repeated with up to twice the starts and other random shakes. Of their 55 forms, 51 kept their energy within 0.05 eV. The other four differed by 0.3 to 0.5 eV (20 to 35% of r²SCAN's mean gap), two each way, so a search can miss a lower form. In cells four times as large, relaxed again in r²SCAN at the lower cutoff and with no new search, 55 formation energies moved by 0.13 eV, and 39 levels by 0.12 (root mean squares; both about 9% of that gap). Those of charged added O, of two holes and of two trapped electrons moved by up to 0.5. At the same structures, 16 r²SCAN levels differed in VASP by 0.04 eV, and 47 formation energies by 0.08 (root mean squares; 3 and 6% of that gap). From each method's conduction edge, 27 two-electron levels of added O, and of N, F or Cl in an O's place, lay on average 0.60 eV higher in r²SCAN than in the RPA with G₀W₀'s edge, and 0.42 higher in HSE06 (20 and 14% of G₀W₀'s gap). DD-PBE0's and HISS's differed from the RPA's by 2 and 4% of it (root mean squares).", "lab_check": "No energy or level of this defect in an amorphous film was compared with a measurement, so those and their trends with composition are unchecked. In crystals, the enthalpies of making Zn₃N₂, GaN and InN from their metals' oxides and N₂, with O₂ given off, were compared with measured ones, at 298 K and with r²SCAN's harmonic modes. HSE06's were 8% too low (0.39 eV for each N; a root mean square), which misses our bar of 0.2 eV, DD-PBE0's 8%, r²SCAN's 6% and HISS's 3%. HSE06's changes between metals were off by 22% of the measured changes, within our bar of 50%. In crystalline ZnO, the (0/−1) level's depth under the conduction edge was compared with a measured optical threshold. HSE06's was 45% too shallow (0.95 eV), which misses our bar of 0.3 eV, r²SCAN's 72%, DD-PBE0's 30% and HISS's 27%, though a threshold can overstate a level's depth. There HSE06 puts most of the neutral form's hole on N, as is observed. The level's change between oxides is unchecked. HSE06's gap of amorphous InGaZnO₄ is 21% under measured ones, and DD-PBE0's and HISS's are 8 to 9% over.", "cell": {"atoms": "In28 Ga28 Zn14 O98", "side_Å": 12.82, "film's_density_g/cm³": 5.88}, "site": "cell 5, site 118 (Ga2Zn), an O that was chosen at random, apart from its cell's others", "that_O_in_the_perfect_film": {"its_metals_(and_how_many_O_each_has)": "Ga at 1.82 Å (4 O), Ga at 1.86 Å (5 O), Zn at 1.95 Å (4 O)", "Bader_charge_e": -1.31, "electron's_potential_energy_over_the_mean_at_O_eV": 0.22, "atoms_within_3.5_Å_of_it_xyz": "O 0.00 0.00 0.00; Ga 0.36 0.40 -1.74; Ga -0.23 1.19 1.40; Zn 0.83 -1.65 0.62; O 1.50 0.86 2.09; O -2.37 0.22 -1.73; O 2.25 0.55 -1.87; O -2.27 1.50 1.29; O -0.64 -2.46 1.61; O -0.16 2.11 -2.16; O -0.90 0.26 2.94; O -0.12 -0.81 -3.03; O 0.28 3.00 0.95; O 1.38 -2.68 -0.96; Ga -3.24 0.80 -0.25"}, "cell's_gap_eV": {"r²SCAN": 1.34, "HSE06": 2.47, "DD-PBE0": 3.44, "HISS": 3.39, "HSE06, relaxed": 2.51}, "calculated_static_permittivity_in_the_correction": 12.5, "charges": [{"charge": "+1", "starting_structures": "33", "it_is": "N bonded to an O", "bonds": ["O–N at 1.566 Å"], "its_anions": [{"atom": "O", "its_metals_(and_how_many_O_each_has)": "In at 2.10 Å (5 O), Ga at 2.18 Å (4 O), In at 2.48 Å (6 O)", "Bader_charge_e": -0.92}, {"atom": "N", "its_metals_(and_how_many_O_each_has)": "Ga at 1.88 Å (4 O), Ga at 1.94 Å (3 O), Zn at 1.98 Å (3 O)", "Bader_charge_e": -0.94}], "from_the_chosen_site_Å": 1.3, "film's_change": {"furthest_move": "O by 0.81 Å", "move_over_0.5_Å": "1 O"}, "atoms_within_3.5_Å_xyz": "O 0.56 0.22 0.50; N -0.56 -0.22 -0.50; Ga -1.44 1.09 0.54; Zn -0.18 -2.14 -0.20; Ga -0.42 0.09 -2.41; In 1.64 1.98 0.13; O -1.82 0.10 2.09; O -0.62 2.72 0.14; O 1.38 -2.27 1.04; In 0.93 -1.00 2.63; O 1.42 0.28 -2.70; O -1.67 -2.82 0.79; O 3.32 0.84 -0.12", "its_own_atoms'_wavenumbers_cm⁻¹": [763, 668, 588, 458, 262, 232], "formation_energy_eV": {"r²SCAN": 5.29, "HSE06": 5.41, "DD-PBE0": 5.85, "HISS": 6.0, "HSE06, relaxed": 5.42}, "of_which_the_images'_correction_in_r²SCAN_eV": 0.11, "to_add_for_a_free_energy_eV": {"against": "1 bar of N₂ and 0.2 bar of O₂", "100 °C": -0.09}}, {"charge": "0", "starting_structures": "7, of which 1 shared their charge with a band, or had no bond to hold it", "its_anions": [{"atom": "N", "its_metals_(and_how_many_O_each_has)": "Ga at 1.87 Å (3 O), Ga at 1.90 Å (4 O), Zn at 1.94 Å (3 O)", "Bader_charge_e": -1.16, "spin": 0.76}], "atoms_with_at_least_0.1_of_the_hole's_spin": [{"atom": "N", "its_metals_(and_how_many_O_each_has)": "Ga at 1.87 Å (3 O), Ga at 1.90 Å (4 O), Zn at 1.94 Å (3 O)", "Bader_charge_e": -1.16, "spin": 0.76, "is_the_defect's_own_atom": true}], "from_the_chosen_site_Å": 0.06, "film's_change": {"furthest_move": "O by 0.11 Å"}, "atoms_within_3.5_Å_xyz": "N 0.00 0.00 0.00; Ga 0.32 0.41 -1.80; Ga -0.33 1.23 1.41; Zn 0.76 -1.68 0.60; O 1.44 0.86 2.05; O -2.34 0.22 -1.69; O 2.21 0.55 -1.92; O -0.69 -2.51 1.61; O -2.37 1.52 1.30; O -0.18 2.13 -2.25; O -0.97 0.29 2.95; O 1.33 -2.72 -0.97; O 0.19 3.03 0.95; O -0.17 -0.80 -3.09; Ga -3.30 0.81 -0.26; O 2.28 -1.89 1.85", "formation_energy_eV": {"r²SCAN": 4.36, "HSE06": 4.46, "DD-PBE0": 4.46, "HISS": 4.52, "HSE06, relaxed": 4.45}}, {"charge": "−1", "starting_structures": "25", "it_is": "a nitride ion", "its_anions": [{"atom": "N", "its_metals_(and_how_many_O_each_has)": "Ga at 1.84 Å (3 O), Ga at 1.89 Å (4 O), Zn at 1.96 Å (3 O), In at 2.21 Å (4 O)", "Bader_charge_e": -1.58}], "from_the_chosen_site_Å": 0.59, "film's_change": {"furthest_move": "In by 1.11 Å", "move_over_0.5_Å": "1 In and 1 O", "bonds_broken": "2 In–O", "bonds_made": "1 In–O"}, "atoms_within_3.5_Å_xyz": "N 0.00 0.00 0.00; Ga -0.15 0.12 -1.83; Ga -0.73 1.03 1.41; Zn 0.37 -1.86 0.48; In 1.89 1.09 0.34; O 1.03 0.97 2.25; O 1.84 0.25 -2.04; O -0.55 1.88 -2.32; O -0.81 2.89 0.90; O -2.66 -0.06 -1.77; O -1.42 0.07 2.87; O -1.08 -2.69 1.48; O 0.90 -2.97 -1.07; O 1.88 -2.09 1.78; O -2.93 1.14 1.20; Zn -0.03 3.26 -0.91; O -0.58 -1.07 -3.16", "its_own_atoms'_wavenumbers_cm⁻¹": [809, 580, 445], "highest_filled_Kohn–Sham_level,_where_it's_over_the_valence_edge_and_lies_at_the_defect,_from_the_conduction_edge_eV": {"r²SCAN": -0.92, "HSE06": -1.83, "DD-PBE0": -2.77, "HISS": -2.66, "HSE06, relaxed": -1.93}, "formation_energy_eV": {"r²SCAN": 4.56, "HSE06": 4.35, "DD-PBE0": 3.99, "HISS": 4.3, "HSE06, relaxed": 4.28}, "of_which_the_images'_correction_in_r²SCAN_eV": 0.09, "to_add_for_a_free_energy_eV": {"against": "1 bar of N₂ and 0.2 bar of O₂", "100 °C": -0.05}}], "between_the_charges'_forms_in_r²SCAN_Å": {"+1 and 0": 1.3, "+1 and −1": 0.9, "0 and −1": 0.5}, "levels_from_the_conduction_edge_eV": {"(+1/−1)": {"r²SCAN": -0.37, "HSE06": -0.53, "DD-PBE0": -0.93, "HISS": -0.85, "HSE06, relaxed": -0.57}, "(+1/0)": {"r²SCAN": -0.93, "HSE06": -0.95, "DD-PBE0": -1.39, "HISS": -1.48, "HSE06, relaxed": -0.97}, "(0/−1)": {"r²SCAN": 0.2, "HSE06": -0.11, "DD-PBE0": -0.48, "HISS": -0.23, "HSE06, relaxed": -0.17}}, "those_levels_over_the_valence_edge_eV": {"(+1/−1)": {"r²SCAN": 0.98, "HSE06": 1.94, "DD-PBE0": 2.51, "HISS": 2.54, "HSE06, relaxed": 1.94}, "(+1/0)": {"r²SCAN": 0.41, "HSE06": 1.52, "DD-PBE0": 2.05, "HISS": 1.92, "HSE06, relaxed": 1.54}, "(0/−1)": {"r²SCAN": 1.54, "HSE06": 2.36, "DD-PBE0": 2.96, "HISS": 3.17, "HSE06, relaxed": 2.34}}, "correlation_energy_U,_the_second_electron's_level_less_the_first's_eV": {"r²SCAN": 1.13, "HSE06": 0.84, "DD-PBE0": 0.91, "HISS": 1.25, "HSE06, relaxed": 0.8}, "stablest_of_these_charges_at_the_conduction_edge,_before_any_hop": {"r²SCAN": "0", "HSE06": "−1", "DD-PBE0": "−1", "HISS": "−1", "HSE06, relaxed": "−1"}, "those_methods_agree_on_it": false, "note_on_the_runs": "A run of rough relaxations has up to four, with the time of all and the steps of the longest.", "run_times": ["rough r²SCAN relaxations of a search, in our DFT code, 26 runs (168 atoms): 103 to 1,476 s each on 4 vCPUs (AMD EPYC, Intel Xeon).", "relaxations with a learned potential, and not DFT, 2 runs (168 atoms): 6 to 9 s each on one shared H100.", "r²SCAN relaxation and single point, in our DFT code, 4 runs (168 atoms): 172 to 220 s each on 8 vCPUs (AMD EPYC).", "single points in HSE06, DD-PBE0, HISS, with the search for lower states, in our DFT code, 3 runs (168 atoms): 48 to 89 s each on one H100.", "HSE06 relaxation and single point, in our DFT code, 3 runs (168 atoms): 23 to 44 s each on one H100.", "r²SCAN force constants by finite differences, in our DFT code, 3 runs (168 atoms): 275 to 1,154 s each on 8 vCPUs (AMD EPYC, Intel Xeon).", "the molecule N₂ in each method, with its modes, in our DFT code (2 atoms): 272 s on 8 vCPUs (Intel Xeon).", "the molecule O₂ in each method, in our DFT code (2 atoms): 53 s on one H100.", "rough r²SCAN relaxations of a search, in our DFT code (168 atoms): 48 s on 8 vCPUs (AMD EPYC).", "single points in HSE06, DD-PBE0, HISS, with the search for lower states, in our DFT code (168 atoms): 37 s on one H200.", "HSE06 relaxation and single point, in our DFT code (168 atoms): 19 s on one H200.", "single points in r²SCAN, HSE06, DD-PBE0, HISS, with the search for lower states, in our DFT code (168 atoms): 125 s on one H200.", "single points in HSE06, with the search for lower states, in our DFT code (168 atoms): 35 s on one H200."]}